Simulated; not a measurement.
{"formula": "NaPbB5O9", "space_group": "P2_1/c", "property": "point defect", "of": {"defect": "N on O's site", "site": ["O", "4e", 0.4309, 0.6264, 0.7312]}, "method": {"name": "r²SCAN supercell at one k-point, searched from several starting structures in PBEsol, relaxed in VASP, given its energies by single points in our DFT code, corrected for its size, and set against HSE06's band edges", "program": "VASP 6.6.1 for the supercells' structures, with our DFT code for their energies, our DFT code for the band edges and the permittivity, and pydefect 0.10.1 for the correction", "known_error": "Twenty-four acceptors' levels were 0.26 eV from measured ones on average, and mostly too deep; formation energies were 0.5 eV off for Schottky and Frenkel pairs, nearly all in halides, and a like calculation of neutral oxygen vacancies was 0.8 eV off. All those tests but the oxygen vacancies' had VASP's energies for the supercells, and not our DFT code's. The cells weren't relaxed again in our DFT code, which would usually change the energies only slightly. A capture's relaxation and emission peak are more sensitive to that."}, "notes": ["The remaining notes are on the crystal's structure and ground state.", "The gap in r²SCAN is typically 20 to 30% too narrow, by our tests.", "With spin–orbit coupling a gap in r²SCAN is usually too narrow, so it needn't be nearer the real one than the gap without."], "caution": "Some of these results are doubtful; see the notes after them.", "structure": {"cell": {"a": 6.525, "b": 13.067, "c": 8.594, "beta": 104.74}, "sites": [["Na", "4e", 0.0351, 0.0886, 0.3704], ["Pb", "4e", 0.4107, 0.7112, 0.4442], ["B", "4e", 0.0449, 0.1516, 0.8535], ["B", "4e", 0.0806, 0.2455, 0.1178], ["B", "4e", 0.2934, 0.5516, 0.7538], ["B", "4e", 0.3349, 0.1129, 0.7257], ["B", "4e", 0.4105, 0.562, 0.1314], ["O", "4e", 0.0044, 0.6733, 0.4933], ["O", "4e", 0.0107, 0.7436, 0.7556], ["O", "4e", 0.0828, 0.5636, 0.7211], ["O", "4e", 0.2463, 0.1934, 0.6024], ["O", "4e", 0.267, 0.1287, 0.8706], ["O", "4e", 0.2722, 0.0139, 0.6492], ["O", "4e", 0.3334, 0.6526, 0.0731], ["O", "4e", 0.3715, 0.0426, 0.3181], ["O", "4e", 0.4309, 0.6264, 0.7312]], "relaxed_in": "r²SCAN", "starting_structure": "a measured one from the Crystallography Open Database"}, "values": {"host_band_gap_eV": 5.95, "stable_charges": null, "transition_levels": [{"charges": "+3/+2", "above_valence_band_eV": null, "below_conduction_band_eV": null}, {"charges": "+2/+1", "above_valence_band_eV": null, "below_conduction_band_eV": null}, {"charges": "+1/0", "above_valence_band_eV": null, "below_conduction_band_eV": null}, {"charges": "0/-1", "above_valence_band_eV": 1.62, "below_conduction_band_eV": 4.32}], "formation_energy_with_fermi_level_at_valence_band_top_eV": {"+3": null, "+2": null, "+1": null, "0": 3.04, "-1": 4.66}, "formation_energy_with_fermi_level_in_mid_gap_eV": 1.69, "growth_for_these_energies": {"favours_the_defect": "most", "chemical_potentials_from_elements_at_0_K_eV": {"N": -1.03, "O": -3.12}, "in_equilibrium_with": ["N₂ gas at 1000 K and 1 bar", "elemental Pb", "solid PbB₄O₇ from the Materials Project", "solid Na₂B₈O₁₃ from the Materials Project"]}, "unpaired_electrons": {"+3": null, "+2": null, "+1": null, "0": 1, "-1": 0}, "capture_of_a_carrier": {"charge_before": 0, "captures": "electron", "zero_phonon_line_eV": 4.32, "relaxation_energy_eV": 1.19, "mean_phonon_energy_meV": 99, "huang_rhys_factor": null, "classical_barrier_to_nonradiative_capture_eV": 2.07, "emission_peak_if_radiative_eV": 3.14, "emission_width_at_300_K_eV": 0.83}}, "ground_state": {"method": "r²SCAN", "program": "our DFT code", "energy_above_hull_meV_per_atom": 0, "magnetic_order": "none"}, "notes_on_the_results": {"notes": ["Charges from +3 to −1 were calculated, in a supercell of 128 atoms whose images lie 9.4 Å apart. There, at one mean-value k-point, away from Γ, VASP relaxed 17 defect structures with PBEsol, and then, with r²SCAN, the best at each charge that the defect held. A relaxation stops, often at its first step in the second functional, once it is predicted to gain under 4 meV more in the first or 8 meV in the second, and that gain is counted. One that runs out of steps may have up to 50 meV left. The size correction (after Kumagai and Oba) uses a static permittivity of 6.2 to 10.6 by axis. Of three sites it is on the one that is lowest at a charge of −1, by 1.03 and 1.07 eV in PBEsol. Its other charges were started only there, and on another site its levels may differ. Of the nine sites that O has, only three were calculated.", "Aligned by the mean electrostatic potential, HSE06's valence-band top lies 0.61 eV below r²SCAN's, and its conduction-band bottom 0.26 eV above r²SCAN's, whose gap is 5.08 eV with the supercell's settings. These values leave out spin–orbit coupling, which narrows the ground state's gap by 0.43 eV. Unless it is said below, a deep level stays put while those edges move, so its depth changes by that edge's shift.", "The formation energies and levels are from single points in our DFT code with r²SCAN, at the same k-point, on the structures that VASP relaxed: the perfect cell's and the defect's at charges of +3, +2, +1, 0 and −1. The elements' energies are our DFT code's too, as the chemical potentials are. The structures, the spins, the orbitals that decide which states count and the relaxation that follows a capture are VASP's. So are r²SCAN's own gap and band edges above, and the energy by which the perfect crystal traps a carrier, which therefore compares only roughly with the energies here.", "At a charge of −1, it has 2 B at 1.41 to 1.51 Å, where O had 2 B at 1.37 to 1.49 Å. At a charge of 0, with one unpaired electron and 63% of the atoms' spin on one N, it has 2 B at 1.47 to 1.53 Å, where O had 2 B at 1.37 to 1.49 Å. At a charge of +1, it has 2 B at 1.48 to 1.55 Å and 1 O at 1.57 Å, where O had 2 B at 1.37 to 1.49 Å, and one O atom has moved 0.9 Å towards the defect's site. At a charge of +2, with one unpaired electron and 82% of the atoms' spin on one N and one O, it has 1 O at 1.38 Å and 2 B at 1.51 Å, where O had 2 B at 1.37 to 1.49 Å, and lies 0.3 Å off the site, and one O atom has moved 1.1 Å towards the defect's site. At a charge of +3, it has 1 O at 1.29 Å and 2 B at 1.52 Å, where O had 2 B at 1.37 to 1.49 Å, and lies 0.5 Å off the site, and one O atom has moved 1.6 Å off its site.", "At a charge of 0 the defect can capture an electron from the conduction-band bottom, which frees 4.32 eV. The atoms then move, by 5.2 amu^½ Å in mass-weighted distance, and give 1.19 eV to phonons, so the emission peaks at 3.14 eV. Of that relaxation, 0.41 eV is the correction for the cell's size, mostly for the ions' polarisation beyond it. The motion and its forces are only those within the cell. By the forces that set off that motion, the phonons' mean energy is 99 meV, and so the Huang–Rhys factor is 12. That makes the band 0.81 eV wide at half its height in the cold, and 0.83 eV at 300 K. The two states' parabolas cross 2.1 eV up, which is the classical barrier to capture without light. Any error in HSE06's gap passes into these energies. Stiff modes rule the phonons' mean energy, and far softer ones the atoms' motion, so that Huang–Rhys factor can't be trusted. The electron is taken from its band's edge, though by this method it first traps itself in this crystal, by 0.92 eV, which would lower the zero-phonon line by as much. In our tests in GaN, this method's emission peaks were 0.15 to 0.9 eV too low.", "N₂ and O₂ are taken as no richer than at 1000 K and 1 bar, and all else is at 0 K. With the Fermi level less than 1.28 eV below the conduction-band bottom its energy is below zero, so it would form until it had pushed the Fermi level back.", "By this method, the last hole at a charge of +3, +2 and +1 is bound hardly more deeply, if at all, than one that traps itself in the perfect crystal, which gains 1.08 eV with its self-interaction avoided. So it may belong or pass to the host, and those charges may not be stable. The charge +1 came out stable by no more than this method's error, so it may not be stable at all. Only the nearest neighbours are listed, so longer bonds may be left out. In such a compound of Pb, HSE06's gap may be too wide as well as too narrow, and the levels' depths err with it. The edges' error also passes into the formation energies of charged states, and of those with a shallow or localised carrier.", "At one or more charges, the potentials at the distant atoms, on which the correction for the supercell's size is aligned, disagree among themselves. So that correction is unusually uncertain there, and the values that it's likeliest to spoil aren't given.", "With two or more holes, this defect may have a lower structure than the search found, since the atoms around it can then bond or move in more ways than were tried. So the values that this is likeliest to change aren't given, and the others are for the structures that were found.", "The remaining notes are on the crystal's structure and ground state.", "The ground state's band edges weren't searched for again with spin–orbit coupling, so its gap with that may be too wide."]}, "run_times": {"this_property": ["Our DFT code, r²SCAN single point (64 atoms, 20 k-points): 11 s on 16 vCPUs (AMD EPYC).", "Our DFT code, HSE06 single point with band energies (64 atoms, 8 k-points, bands at 1 k-point): 4.0 min on 32 vCPUs (AMD EPYC).", "Our DFT code, r²SCAN single point with band energies (64 atoms, 45 k-points, bands at 4 k-points): 17 s on 16 vCPUs (AMD EPYC).", "Our DFT code, r²SCAN DFPT Γ-point phonons, permittivity and Born charges with their ground state (64 atoms, 20 k-points, further k-points of its own for the field's response): 5.8 min on 16 vCPUs (AMD EPYC).", "pydefect, finite-size charge corrections, 21 runs: 2 to 4 s each on 4 vCPUs (AMD EPYC), summing to 66 s.", "Our DFT code, r²SCAN single point, 6 runs (128 atoms, 1 k-point): from 51 s (charged cell) to 4.6 min (spin-polarised, charged cell) on 4 vCPUs (Intel Xeon), summing to 11 min.", "Its runs, timed or not, include those on the perfect crystal, and any on an element, but not those behind its hull of competing phases."]}}